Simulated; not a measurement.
{"series": "XPS lines: Interstitials at interface 1, in a stack of monoclinic ZrO₂(010) between TiN(001) electrodes with 5.5 more O per nm², by the element", "what_changes": "the element. The atom with the hole differs too, as each member says", "about": "These values are gathered from the members' own records, and the series may have further members that aren't given here. A pair of members is compared in the methods that have both. The methods disagree on it if two put it in opposite orders, each by more than any stated margin, and it's otherwise too close to tell if one is within that margin. Signs are counted likewise. A percentage is null where the mean size is within the margin. Agreement between methods doesn't show that they're right.", "quantities": [{"quantity": "the change that the defect makes in an atom's N 1s binding energy, in eV", "methods_and_checks": ["XPS binding energies by ΔSCF in VASP 6.6.1, with plane waves to 420 eV and PAW potentials, in the meta-GGA r²SCAN, the meta-GGA LAK and the GGA PBEsol, each self-consistent. A binding energy is the total energy with one core electron taken from one atom, less the ground state's, with the atoms held. The valence electrons relax about the hole. The hole is spherical and has no spin, and the other core electrons are frozen, so there are no multiplets, spin–orbit splittings, satellites or widths. The structures were relaxed beforehand in our DFT code's r²SCAN. The runs have the one k-point (¼, ¼, 0), 0.2 eV of Gaussian smearing and no spin. The electron goes to the Fermi level, so the cell stays neutral. The hole's periodic images are removed by this study's own model of a Gaussian charge between grounded plates, with the oxide's calculated optical permittivity. The metal's electrons screen the hole, partly on its own atom, whose gain is counted in the bands within about 1 eV of the Fermi level. Holes are made only in the metal and within about 5.5 Å of it, since in so small a cell a further one and its images can pull the oxide's conduction band down to the Fermi level. The defect has the lowest form that a search found near its site, from starts that were built by rule or proposed by learned potentials. It's named as it was built, and its bonds show what it became. Only a few of the added and near atoms have a hole. Most near ones were picked for a bond to an added atom or for the largest change of their potential in our DFT code, so they aren't typical. The Fermi level sets its charge. Its own images are removed by that model too, with the static permittivity and a charge that is fitted to the far atoms' levels. Each binding energy is calculated as a difference from the same line in a gas, and put on an absolute scale by the measured N 1s at 405.56 eV in NH₃ (as given in Huang, J. Chem. Theory Comput., 20, 7990, 2024). A shift uses no measured value. Against measurements, this study's HSE06 values (r²SCAN's at metals) were off on average by 0.32 eV (28.4%) in 55 shifts of atoms at interfaces or defects (with the right sign in 50 of the 51 of 0.3 eV or more), 0.33 eV (12.1%) in 16 shifts between layers (with the right sign in 16 of the 16 of 0.3 eV or more) and 0.42 eV (42% of a typical shift of 1 eV) in 38 lines counted from another element's or from a metal's Fermi level. Our marks are 25% with nine right signs in ten for each of the first two groups, and 0.5 eV for the third. By those, the first misses. Without GeO₂'s values, whose miss led us to change Ge's PAW file, the first group was 0.29 eV (26.6%) off, and the first misses. 49 more measured values have no calculated one. A measured peak's assignment to a bonding is itself often inferred, and some were measured on another shell, as Ga's and Ge's 3d. As a test of the frozen core, HSE06's shifts between gas molecules were set against all-electron ΔSCF in PySCF: N 1s was, on average over 5 shifts, 0.07 eV (2%) off. Each value is one atom's, in one small model, and atoms of one bonding differ by a few tenths of an eV in a glass. The core is frozen but for the hole."], "members": [{"member": "interstitial B, 1.2 Å outside the electrode's outer plane at interface 1: N97, bonded to the added B, with bonds to five Ti and one B", "note": "With the defect, 7 bonds beyond the defect's own atoms have formed or broken, so the changes include a rearrangement of the stack.", "r²SCAN": 0.85, "LAK": 0.95, "PBEsol": 0.76}, {"member": "interstitial C, 1.3 Å outside the electrode's outer plane at interface 1: N97, bonded to the added C, with bonds to five Ti and one C", "r²SCAN": 1.78, "LAK": 1.88, "PBEsol": 1.6}, {"member": "interstitial Cl, 2.3 Å into the monoclinic ZrO₂(010) from the electrode's outer plane at interface 1: N98, 2.9 Å from the defect's centre, with bonds to five Ti", "r²SCAN": -0.23, "LAK": -0.25, "PBEsol": -0.2}, {"member": "interstitial N, 0.7 Å outside the electrode's outer plane at interface 1: N102, bonded to the added N, with bonds to three Ti and one N", "note": "With the defect, 10 bonds beyond the defect's own atoms have formed or broken, so the changes include a rearrangement of the stack.", "r²SCAN": 1.07, "LAK": 1.09, "PBEsol": 1.01}, {"member": "interstitial O, 2.5 Å into the monoclinic ZrO₂(010) from the electrode's outer plane at interface 1: N117, 3.6 Å from the defect's centre, with bonds to four Ti", "note": "With the defect, Ti115 lies 1.4 Å from its own site in the clean stack; 10 bonds beyond the defect's own atoms have formed or broken, so the changes include a rearrangement of the stack.", "r²SCAN": -0.49, "LAK": -0.51, "PBEsol": -0.49}], "agreement": {"margin": 0.1, "all methods": {"on_each_member's_sign": {"agree": 5, "disagree": 0}, "on_each_pair's_order": {"agree": 10, "disagree": 0}}, "LAK against r²SCAN": {"on_each_member's_sign": {"agree": 5, "disagree": 0}, "on_each_pair's_order": {"agree": 10, "disagree": 0}, "mean_difference": 0.036, "mean_absolute_difference_as_percent_of_the_mean_size": 5.9, "mean_absolute_difference_in_changes_between_members_as_percent_of_their_mean_size": 6.2}, "PBEsol against r²SCAN": {"on_each_member's_sign": {"agree": 5, "disagree": 0}, "on_each_pair's_order": {"agree": 10, "disagree": 0}, "mean_difference": -0.06, "mean_absolute_difference_as_percent_of_the_mean_size": 8.1, "mean_absolute_difference_in_changes_between_members_as_percent_of_their_mean_size": 8.7}}}, {"quantity": "the change that the defect makes in an atom's O 1s binding energy, in eV", "methods_and_checks": ["XPS binding energies by ΔSCF in VASP 6.6.1, with plane waves to 420 eV and PAW potentials, in the meta-GGA r²SCAN, the meta-GGA LAK and the GGA PBEsol, each self-consistent. A binding energy is the total energy with one core electron taken from one atom, less the ground state's, with the atoms held. The valence electrons relax about the hole. The hole is spherical and has no spin, and the other core electrons are frozen, so there are no multiplets, spin–orbit splittings, satellites or widths. The structures were relaxed beforehand in our DFT code's r²SCAN. The runs have the one k-point (¼, ¼, 0), 0.2 eV of Gaussian smearing and no spin. The electron goes to the Fermi level, so the cell stays neutral. The hole's periodic images are removed by this study's own model of a Gaussian charge between grounded plates, with the oxide's calculated optical permittivity. The metal's electrons screen the hole, partly on its own atom, whose gain is counted in the bands within about 1 eV of the Fermi level. Holes are made only in the metal and within about 5.5 Å of it, since in so small a cell a further one and its images can pull the oxide's conduction band down to the Fermi level. The defect has the lowest form that a search found near its site, from starts that were built by rule or proposed by learned potentials. It's named as it was built, and its bonds show what it became. Only a few of the added and near atoms have a hole. Most near ones were picked for a bond to an added atom or for the largest change of their potential in our DFT code, so they aren't typical. The Fermi level sets its charge. Its own images are removed by that model too, with the static permittivity and a charge that is fitted to the far atoms' levels. Each binding energy is calculated as a difference from the same line in a gas, and put on an absolute scale by the measured O 1s at 539.9 eV in H₂O (as given in Huang, J. Chem. Theory Comput., 20, 7990, 2024). A shift uses no measured value. Against measurements, this study's HSE06 values (r²SCAN's at metals) were off on average by 0.32 eV (28.4%) in 55 shifts of atoms at interfaces or defects (with the right sign in 50 of the 51 of 0.3 eV or more), 0.33 eV (12.1%) in 16 shifts between layers (with the right sign in 16 of the 16 of 0.3 eV or more) and 0.42 eV (42% of a typical shift of 1 eV) in 38 lines counted from another element's or from a metal's Fermi level. Our marks are 25% with nine right signs in ten for each of the first two groups, and 0.5 eV for the third. By those, the first misses. Without GeO₂'s values, whose miss led us to change Ge's PAW file, the first group was 0.29 eV (26.6%) off, and the first misses. 49 more measured values have no calculated one. A measured peak's assignment to a bonding is itself often inferred, and some were measured on another shell, as Ga's and Ge's 3d. Of the shifts in the first two groups, O's 12 were 0.50 eV (32.1%) off. As a test of the frozen core, HSE06's shifts between gas molecules were set against all-electron ΔSCF in PySCF: O 1s was, on average over 15 shifts, 0.02 eV (1%) off. Each value is one atom's, in one small model, and atoms of one bonding differ by a few tenths of an eV in a glass. The core is frozen but for the hole."], "members": [{"member": "interstitial B, 1.2 Å outside the electrode's outer plane at interface 1: O294, bonded to the added B, with bonds to one B, one Ti and one Zr", "note": "With the defect, 7 bonds beyond the defect's own atoms have formed or broken, so the changes include a rearrangement of the stack.", "r²SCAN": 1.8, "LAK": 1.89, "PBEsol": 1.64}, {"member": "interstitial C, 1.3 Å outside the electrode's outer plane at interface 1: O121, bonded to the added C, with bonds to one C, one Ti and one Zr", "r²SCAN": 2.81, "LAK": 2.9, "PBEsol": 2.66}, {"member": "interstitial F, 2.1 Å into the monoclinic ZrO₂(010) from the electrode's outer plane at interface 1: O138, 3.5 Å from the defect's centre, with bonds to three Zr", "note": "With the defect, 8 bonds beyond the defect's own atoms have formed or broken, so the changes include a rearrangement of the stack.", "r²SCAN": 0.33, "LAK": 0.34, "PBEsol": 0.3}, {"member": "interstitial H, 2.0 Å into the monoclinic ZrO₂(010) from the electrode's outer plane at interface 1: O290, bonded to the added H, with bonds to one H, one Ti and one Zr", "r²SCAN": 1.93, "LAK": 2.06, "PBEsol": 1.74}], "agreement": {"margin": 0.1, "all methods": {"on_each_member's_sign": {"agree": 4, "disagree": 0}, "on_each_pair's_order": {"agree": 5, "disagree": 0, "too_close_to_tell": 1}}, "LAK against r²SCAN": {"on_each_member's_sign": {"agree": 4, "disagree": 0}, "on_each_pair's_order": {"agree": 6, "disagree": 0}, "mean_difference": 0.08, "mean_absolute_difference_as_percent_of_the_mean_size": 4.7, "mean_absolute_difference_in_changes_between_members_as_percent_of_their_mean_size": 4.8}, "PBEsol against r²SCAN": {"on_each_member's_sign": {"agree": 4, "disagree": 0}, "on_each_pair's_order": {"agree": 5, "disagree": 0, "too_close_to_tell": 1}, "mean_difference": -0.133, "mean_absolute_difference_as_percent_of_the_mean_size": 7.7, "mean_absolute_difference_in_changes_between_members_as_percent_of_their_mean_size": 6.5}}}, {"quantity": "the change that the defect makes in an atom's Ti 2p binding energy, in eV", "methods_and_checks": ["XPS binding energies by ΔSCF in VASP 6.6.1, with plane waves to 420 eV and PAW potentials, in the meta-GGA r²SCAN, the meta-GGA LAK and the GGA PBEsol, each self-consistent. A binding energy is the total energy with one core electron taken from one atom, less the ground state's, with the atoms held. The valence electrons relax about the hole. The hole is spherical and has no spin, and the other core electrons are frozen, so there are no multiplets, spin–orbit splittings, satellites or widths. The structures were relaxed beforehand in our DFT code's r²SCAN. The runs have the one k-point (¼, ¼, 0), 0.2 eV of Gaussian smearing and no spin. The electron goes to the Fermi level, so the cell stays neutral. The hole's periodic images are removed by this study's own model of a Gaussian charge between grounded plates, with the oxide's calculated optical permittivity. The metal's electrons screen the hole, partly on its own atom, whose gain is counted in the bands within about 1 eV of the Fermi level. Holes are made only in the metal and within about 5.5 Å of it, since in so small a cell a further one and its images can pull the oxide's conduction band down to the Fermi level. The defect has the lowest form that a search found near its site, from starts that were built by rule or proposed by learned potentials. It's named as it was built, and its bonds show what it became. Only a few of the added and near atoms have a hole. Most near ones were picked for a bond to an added atom or for the largest change of their potential in our DFT code, so they aren't typical. The Fermi level sets its charge. Its own images are removed by that model too, with the static permittivity and a charge that is fitted to the far atoms' levels. Each binding energy is calculated as a difference from the same line in a gas, and put on an absolute scale by the measured Ti 2p₃/₂ at 465.4 eV in TiCl₄ (as given in Kahk, Faraday Discuss., 236, 364, 2022). A shift uses no measured value. Against measurements, this study's HSE06 values (r²SCAN's at metals) were off on average by 0.32 eV (28.4%) in 55 shifts of atoms at interfaces or defects (with the right sign in 50 of the 51 of 0.3 eV or more), 0.33 eV (12.1%) in 16 shifts between layers (with the right sign in 16 of the 16 of 0.3 eV or more) and 0.42 eV (42% of a typical shift of 1 eV) in 38 lines counted from another element's or from a metal's Fermi level. Our marks are 25% with nine right signs in ten for each of the first two groups, and 0.5 eV for the third. By those, the first misses. Without GeO₂'s values, whose miss led us to change Ge's PAW file, the first group was 0.29 eV (26.6%) off, and the first misses. 49 more measured values have no calculated one. A measured peak's assignment to a bonding is itself often inferred, and some were measured on another shell, as Ga's and Ge's 3d. As a test of the frozen core, HSE06's shifts between gas molecules were set against all-electron ΔSCF in PySCF: Ti 2p was, in one shift, 0.29 eV (7%) too large. Each value is one atom's, in one small model, and atoms of one bonding differ by a few tenths of an eV in a glass. The core is frozen but for the hole."], "members": [{"member": "interstitial Cl, 2.3 Å into the monoclinic ZrO₂(010) from the electrode's outer plane at interface 1: Ti115, bonded to the added Cl, with bonds to five N, one Cl and one O", "r²SCAN": -0.02, "LAK": -0.02, "PBEsol": 0.03}, {"member": "interstitial F, 2.1 Å into the monoclinic ZrO₂(010) from the electrode's outer plane at interface 1: Ti115, bonded to the added F, with bonds to five N, one F and one O", "note": "With the defect, 8 bonds beyond the defect's own atoms have formed or broken, so the changes include a rearrangement of the stack.", "r²SCAN": 0.24, "LAK": 0.23, "PBEsol": 0.28}, {"member": "interstitial N, 0.7 Å outside the electrode's outer plane at interface 1: Ti118, bonded to the added N, with bonds to three N and three O", "note": "With the defect, 10 bonds beyond the defect's own atoms have formed or broken, so the changes include a rearrangement of the stack.", "r²SCAN": -0.15, "LAK": -0.13, "PBEsol": -0.23}, {"member": "interstitial O, 2.5 Å into the monoclinic ZrO₂(010) from the electrode's outer plane at interface 1: Ti115, bonded to the added O, with bonds to four O and two N", "note": "With the defect, Ti115 lies 1.4 Å from its own site in the clean stack; 10 bonds beyond the defect's own atoms have formed or broken, so the changes include a rearrangement of the stack.", "r²SCAN": 0.4, "LAK": 0.38, "PBEsol": 0.34}], "agreement": {"margin": 0.1, "all methods": {"on_each_member's_sign": {"agree": 3, "disagree": 0, "too_close_to_tell": 1}, "on_each_pair's_order": {"agree": 5, "disagree": 0, "too_close_to_tell": 1}}, "LAK against r²SCAN": {"on_each_member's_sign": {"agree": 3, "disagree": 0, "too_close_to_tell": 1}, "on_each_pair's_order": {"agree": 6, "disagree": 0}, "mean_difference": -0.0025, "mean_absolute_difference_as_percent_of_the_mean_size": 6.2, "mean_absolute_difference_in_changes_between_members_as_percent_of_their_mean_size": 6.8}, "PBEsol against r²SCAN": {"on_each_member's_sign": {"agree": 3, "disagree": 0, "too_close_to_tell": 1}, "on_each_pair's_order": {"agree": 5, "disagree": 0, "too_close_to_tell": 1}, "mean_difference": -0.0125, "mean_absolute_difference_as_percent_of_the_mean_size": 28.4, "mean_absolute_difference_in_changes_between_members_as_percent_of_their_mean_size": 25.7}}}, {"quantity": "the change that the defect makes in an atom's Zr 3d binding energy, in eV", "methods_and_checks": ["XPS binding energies by ΔSCF in VASP 6.6.1, with plane waves to 420 eV and PAW potentials, in the meta-GGA r²SCAN, the meta-GGA LAK and the GGA PBEsol, each self-consistent. A binding energy is the total energy with one core electron taken from one atom, less the ground state's, with the atoms held. The valence electrons relax about the hole. The hole is spherical and has no spin, and the other core electrons are frozen, so there are no multiplets, spin–orbit splittings, satellites or widths. The structures were relaxed beforehand in our DFT code's r²SCAN. The runs have the one k-point (¼, ¼, 0), 0.2 eV of Gaussian smearing and no spin. The electron goes to the Fermi level, so the cell stays neutral. The hole's periodic images are removed by this study's own model of a Gaussian charge between grounded plates, with the oxide's calculated optical permittivity. The metal's electrons screen the hole, partly on its own atom, whose gain is counted in the bands within about 1 eV of the Fermi level. Holes are made only in the metal and within about 5.5 Å of it, since in so small a cell a further one and its images can pull the oxide's conduction band down to the Fermi level. The defect has the lowest form that a search found near its site, from starts that were built by rule or proposed by learned potentials. It's named as it was built, and its bonds show what it became. Only a few of the added and near atoms have a hole. Most near ones were picked for a bond to an added atom or for the largest change of their potential in our DFT code, so they aren't typical. The Fermi level sets its charge. Its own images are removed by that model too, with the static permittivity and a charge that is fitted to the far atoms' levels. Each binding energy is calculated as a difference from the same line in a gas. A shift uses no measured value. Against measurements, this study's HSE06 values (r²SCAN's at metals) were off on average by 0.32 eV (28.4%) in 55 shifts of atoms at interfaces or defects (with the right sign in 50 of the 51 of 0.3 eV or more), 0.33 eV (12.1%) in 16 shifts between layers (with the right sign in 16 of the 16 of 0.3 eV or more) and 0.42 eV (42% of a typical shift of 1 eV) in 38 lines counted from another element's or from a metal's Fermi level. Our marks are 25% with nine right signs in ten for each of the first two groups, and 0.5 eV for the third. By those, the first misses. Without GeO₂'s values, whose miss led us to change Ge's PAW file, the first group was 0.29 eV (26.6%) off, and the first misses. 49 more measured values have no calculated one. A measured peak's assignment to a bonding is itself often inferred, and some were measured on another shell, as Ga's and Ge's 3d. As a test of the frozen core, HSE06's shifts between gas molecules were set against all-electron ΔSCF in PySCF: Zr 3d was, in one shift, 0.09 eV (4%) too large. Each value is one atom's, in one small model, and atoms of one bonding differ by a few tenths of an eV in a glass. The core is frozen but for the hole."], "members": [{"member": "interstitial Cl, 2.3 Å into the monoclinic ZrO₂(010) from the electrode's outer plane at interface 1: Zr134, bonded to the added Cl, with bonds to six O and one Cl", "note": "In r²SCAN, LAK and PBEsol the hole on Zr134 with the defect takes much of an electron from the metal, so its line is a well-screened state's, up to about 1 eV under the poorly screened one. In r²SCAN, LAK and PBEsol the hole on Zr134 in the clean stack takes much of an electron from the metal, so its line is a well-screened state's, up to about 1 eV under the poorly screened one.", "r²SCAN": 0.03, "LAK": 0.05, "PBEsol": 0.02}, {"member": "interstitial F, 2.1 Å into the monoclinic ZrO₂(010) from the electrode's outer plane at interface 1: Zr134, bonded to the added F, with bonds to six O and one F", "note": "With the defect, 8 bonds beyond the defect's own atoms have formed or broken, so the changes include a rearrangement of the stack. In r²SCAN, LAK and PBEsol the hole on Zr134 with the defect takes much of an electron from the metal, so its line is a well-screened state's, up to about 1 eV under the poorly screened one. In r²SCAN, LAK and PBEsol the hole on Zr134 in the clean stack takes much of an electron from the metal, so its line is a well-screened state's, up to about 1 eV under the poorly screened one.", "r²SCAN": 0.28, "LAK": 0.29, "PBEsol": 0.27}, {"member": "interstitial H, 2.0 Å into the monoclinic ZrO₂(010) from the electrode's outer plane at interface 1: Zr129, 2.6 Å from the defect's centre, with bonds to seven O", "note": "In r²SCAN, LAK and PBEsol the hole on Zr129 with the defect takes much of an electron from the metal, so its line is a well-screened state's, up to about 1 eV under the poorly screened one. In r²SCAN, LAK and PBEsol the hole on Zr129 in the clean stack takes much of an electron from the metal, so its line is a well-screened state's, up to about 1 eV under the poorly screened one.", "r²SCAN": 0.03, "LAK": 0.03, "PBEsol": 0.03}, {"member": "interstitial O, 2.5 Å into the monoclinic ZrO₂(010) from the electrode's outer plane at interface 1: Zr132, bonded to the added O, with bonds to eight O", "note": "With the defect, Ti115 lies 1.4 Å from its own site in the clean stack; 10 bonds beyond the defect's own atoms have formed or broken, so the changes include a rearrangement of the stack. In r²SCAN, LAK and PBEsol the hole on Zr132 with the defect takes much of an electron from the metal, so its line is a well-screened state's, up to about 1 eV under the poorly screened one. In r²SCAN, LAK and PBEsol the hole on Zr132 in the clean stack takes much of an electron from the metal, so its line is a well-screened state's, up to about 1 eV under the poorly screened one.", "r²SCAN": -0.06, "LAK": -0.05, "PBEsol": -0.05}], "agreement": {"margin": 0.1, "all methods": {"on_each_member's_sign": {"agree": 1, "disagree": 0, "too_close_to_tell": 3}, "on_each_pair's_order": {"agree": 3, "disagree": 0, "too_close_to_tell": 3}}, "LAK against r²SCAN": {"on_each_member's_sign": {"agree": 1, "disagree": 0, "too_close_to_tell": 3}, "on_each_pair's_order": {"agree": 3, "disagree": 0, "too_close_to_tell": 3}, "mean_difference": 0.01, "mean_absolute_difference_as_percent_of_the_mean_size": null, "mean_absolute_difference_in_changes_between_members_as_percent_of_their_mean_size": 5.9}, "PBEsol against r²SCAN": {"on_each_member's_sign": {"agree": 1, "disagree": 0, "too_close_to_tell": 3}, "on_each_pair's_order": {"agree": 3, "disagree": 0, "too_close_to_tell": 3}, "mean_difference": -0.0025, "mean_absolute_difference_as_percent_of_the_mean_size": null, "mean_absolute_difference_in_changes_between_members_as_percent_of_their_mean_size": 6.9}}}]}